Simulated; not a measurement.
{"formula": "TbCu2Ge2", "space_group": "I4/mmm", "property": "orbital make-up of the electronic states", "method": {"name": "r²SCAN, with Löwdin's projections of the states", "program": "our DFT code", "known_error": "In our tests on 61 crystals, our DFT code and VASP agreed within 0.05 eV on a centre and 1 point on a share nine times in ten, but another choice of orbitals often changes a share by 10 to 60% of itself, and typically moves a centre by 0.1 eV, or by 0.3 for an early metal's d and 0.7 for a metal's p."}, "notes": ["Our DFT code projects the states on free atoms' orbitals, made orthogonal by Löwdin's method, and our own script averages over energy, so counts and shares are approximate.", "A shell's centre is the mean energy of the middle 80% of its filled states, over all its element's atoms, and its marks are the means around their 10% and 90% points. Its count includes its share of the bonds, so a formally empty shell has one too.", "Energies are from the Fermi level, and states are counted down to −12 eV, or −17 for Tb 5d, Ge 4s and Ge 4p. A shell may have gaps between its marks, so its centre is a mean and needn't be a level. Weight in a distant band can pull a mark far out, and the centre too.", "Densities of states are of both spins, and are converged to about 5%, except beside narrow peaks and in dips. Those at the Fermi level are averaged over about 0.1 eV, so beside a steep edge they take in its tail.", "The rest of the states lies in shells that aren't named, such as most elements' outer s, or in no orbital, as between the atoms. Most metals' empty p shells aren't projected on, so their neighbours' counts and shares take in part of that weight.", "The d shell of Tb is wide enough to take in part of the neighbours' states, so its weight in the filled states and at the Fermi level can be too high.", "The remaining notes are on the crystal's structure and ground state.", "Tb is calculated as trivalent, with its 4f electrons held in the core, so their moment and levels are left out. Its PAW file is pslibrary's, regenerated with an added f projector that was set by agreement with VASP."], "structure": {"cell": {"a": 4.04, "c": 10.219}, "sites": [["Tb", "2a", 0, 0, 0], ["Cu", "4d", 0, 0.5, 0.25], ["Ge", "4e", 0, 0, 0.3801]], "relaxed_in": "r²SCAN", "starting_structure": "a calculated one from the Materials Project"}, "values": {"filled_shells": {"Tb 5d": {"electrons_per_atom": 2.3, "centre_eV": -2.92, "lower_mark_eV": -8.6, "upper_mark_eV": -0.5}, "Cu 3d": {"electrons_per_atom": 9.7, "centre_eV": -3.65, "lower_mark_eV": -4.7, "upper_mark_eV": -2.4}, "Ge 4s": {"electrons_per_atom": 1.4, "centre_eV": -9.43, "lower_mark_eV": -11.3, "upper_mark_eV": -3.7}, "Ge 4p": {"electrons_per_atom": 3.2, "centre_eV": -3.61, "lower_mark_eV": -6.8, "upper_mark_eV": -1.0}}, "states_at_the_fermi_level_per_eV_per_atom": 0.23, "mean_states_per_eV_per_atom_in_ranges_from_the_fermi_level": {"−1.5 to 0 eV": 0.37, "−0.3 to 0 eV": 0.25, "0 to 0.3 eV": 0.19, "0 to 1.5 eV": 0.26}, "shares_at_the_fermi_level_percent": {"Ge 4p": 40, "Tb 5d": 33, "Cu 3d": 15, "Ge 4s": 3, "the rest": 8}, "states_at_the_fermi_level_per_eV_per_atom_of_its_element": {"Tb 5d": 0.38, "Cu 3d": 0.084, "Ge 4s": 0.018, "Ge 4p": 0.23}}, "ground_state": {"method": "r²SCAN", "program": "our DFT code", "energy_above_hull_meV_per_atom": 0, "magnetic_order_without_4f_moments": "none"}, "notes_on_the_results": {"notes": ["Within 1.5 eV of the Fermi level the density of states, per eV and atom and averaged over about 0.1 eV, is highest (0.62) at −1.45 eV. Within 1.5 eV of the Fermi level it is lowest (0.15) at +0.45 eV."]}, "run_times": {"this_property": ["Our DFT code, r²SCAN single point with density of states (5 atoms, 10×10×10 k-mesh, 18×18×18 k-mesh for the density of states): 34 s on 4 vCPUs (AMD EPYC)."]}}